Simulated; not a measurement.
{"formula": "MnPtSn", "space_group": "F-43m", "property": "relaxed structure and ground state", "method": {"name": "optB86b-vdW", "program": "VASP 6.6.1", "in_general": "The crystal is relaxed with density functional theory in VASP, a plane-wave PAW code, using optB86b-vdW, a nonlocal van der Waals functional, with spin. DFT starts from a learned potential's guess (PET-MAD or PET-OMat) where that lies near the starting structure, and from the starting structure too where the guess goes far. A few collinear magnetic orders are tried wherever a moment survives, and the relaxation keeps the starting symmetry unless such an order lowers it. All this is at 0 K, for perfectly ordered crystals, without zero-point energy, spin–orbit coupling or a Hubbard U. VASP gives the energies, forces and stresses, and our own optimiser moves the atoms and the cell, with the stress corrected for the finite cutoff.", "caveats": ["This functional's exchange is a GGA's, which makes a magnetic insulator's gap far too narrow, or closes it. In our test rev-vdW-DF2 gave NiCl₂ 1.0 eV, where HSE06 gave 4.2."]}, "notes": ["This functional's exchange is a GGA's, which makes a magnetic insulator's gap far too narrow, or closes it. In our test rev-vdW-DF2 gave NiCl₂ 1.0 eV, where HSE06 gave 4.2."], "structure": {"cell": {"a": 6.168}, "sites": [["Mn", "4a", 0, 0, 0], ["Pt", "4c", 0.25, 0.25, 0.25], ["Sn", "4b", 0.5, 0.5, 0.5]], "relaxed_in": "optB86b-vdW", "starting_structure": "a measured one from the Crystallography Open Database", "before_relaxation": {"space_group": "F-43m", "cell": {"a": 6.263}, "sites": [["Mn", "4a", 0, 0, 0], ["Pt", "4c", 0.25, 0.25, 0.25], ["Sn", "4b", 0.5, 0.5, 0.5]]}}, "values": {"volume_Å3_per_atom": 19.55, "density_g_per_cm3": 10.44, "formation_energy_eV_per_atom": -0.281, "band_gap_eV": 0.0, "magnetic_order": "ferromagnetic", "net_spin_moment_μB_per_formula_unit": 3.61, "largest_atomic_spin_moment_μB": 3.68}, "measured": ["Measured at an unlisted temperature: a = 6.263 Å (Masumoto and Watanabe, Transactions of the Japan Institute of Metals, 1973; COD 1522488). The relaxed volume is 4.5% smaller."], "notes_on_the_results": {"notes": ["Relaxed MnPtSn: space group F-43m, 3 atoms in the primitive cell, 19.55 Å³ per atom, 10.44 g/cm³", "Neighbours: Mn has 4 Pt at 2.67 Å and 6 Sn at 3.08 Å. Pt has 4 Sn at 2.67 Å and 4 Mn at 2.67 Å. Sn has 4 Pt at 2.67 Å and 6 Mn at 3.08 Å.", "Formation energy: −0.281 eV per atom, from antiferromagnetic γ-Mn (space group I4/mmm, not its usual form), fcc Pt (space group Fm-3m) and white Sn (space group I4_1/amd; optB86b-vdW puts this form 23 meV per atom lower than grey Sn).", "Magnetism: ferromagnetic, with a net moment of 3.61 μB per formula unit (μ₀M = 0.718 T). The moments within atomic spheres, whose radii are about 0.4 of each atom's shortest bond and so grow with it, are Mn 3.68, Pt 0.04, Sn −0.09 μB.", "This is the lowest state found from five collinear starts. On the structure relaxed from parallel spins, rougher runs with fewer k-points give the states these energies in meV per Mn, by the share of Mn–Mn pairs that are opposed: parallel, 0; 1/4 at 4.37 Å and half at 6.18 Å, +22; half at 4.37 Å and all at 6.18 Å, +64; 2/3 at 4.37 Å and 1/3 at 6.18 Å, +83. With each relaxed and with the full k-points, the best other state of short period lies 60 meV per Mn higher. An order that turns over less often, as with two layers up and two down, or unevenly, as with one spin in four, lies closer to parallel spins, at +28 meV per Mn with the full k-points, but isn't counted as the best other state. The list leaves out further states, from +100 up.", "Band gap (optB86b-vdW): none, so it is a metal. The density of states at the Fermi level, averaged over about 0.1 eV, is 0.67 per eV per atom. Its spin polarisation is 27%, in favour of the minority spin."]}, "run_times": {"this_calculation": ["VASP, optB86b-vdW single point, 9 runs (spin-polarised): from 25 s (3 atoms, 5×5×5 k-mesh, light settings) to 5.9 min (12 atoms, 432 k-points) on 16 vCPUs, summing to 20 min.", "The learned potential PET-OMat, finite-difference Hessian to precondition DFT's relaxation, 4 runs: from 13 s (3 atoms) to 18 s (12 atoms) on 4 vCPUs (AMD EPYC), summing to 62 s.", "VASP, optB86b-vdW relaxation, 4 runs (spin-polarised): from 2.1 min (3 atoms, 7×7×7 k-mesh, 3 steps) to 10 min (12 atoms, 100 k-points, 3 steps) on 16 vCPUs, summing to 22 min.", "VASP, optB86b-vdW single point with band energies (3 atoms, 12×12×12 k-mesh, bands at 72 k-points, spin-polarised): 85 s on 16 vCPUs (AMD EPYC).", "Together these used 12 vCPU-hours."]}}